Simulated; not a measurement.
{"formula": "ZnGaAsS", "space_group": "R3m", "property": "surface energy and band edges", "of": {"face": "(0 1 -1 8)", "terminations": ["ZnGaAsS, with ZnGaAsS at 1.96 Å beneath it as cut", "ZnGaAsS, with ZnGaAsS at 1.96 Å beneath it as cut"]}, "method": {"name": "r²SCAN on a slab", "program": "dft"}, "notes": ["The cut breaks 2.3 Ga–As (2.41 Å), 2.3 Ga–S (2.35 Å), 2.3 Zn–As (2.43 Å) and 2.3 Zn–S (2.40 Å) bonds per nm², for the two new faces together.", "The slab's two sides end in the same planes, but their atoms may lie differently, so its energy and stress are their means, and any pair of numbers has one for each.", "The slab is bare and stoichiometric. A learned potential (PET-OMat) chose its cut.", "The remaining notes are on the crystal's structure and ground state.", "The gap in r²SCAN is typically 20 to 30% too narrow, by our tests."], "caution": "Some of these results are doubtful; see the notes after them.", "values": {"mean_surface_energy_J_per_m2": null, "ionisation_energy_eV": null, "electron_affinity_eV": null}, "structure": {"cell": {"a": 3.922, "c": 19.163}, "sites": [["Zn", "3a", 0, 0, 0], ["Ga", "3a", 0, 0, 0.4974], ["As", "3a", 0, 0, 0.8732], ["S", "3a", 0, 0, 0.3748]], "relaxed_in": "r²SCAN", "starting_structure": "a calculated one, made by putting other elements into a structure from the Materials Project or the Crystallography Open Database and relaxing it with the learned potential PET-OMat", "slab": {"atoms": 40, "thickness_A": 19.6, "surface_cell": {"a": 3.92, "b": 11.08, "gamma": 90.0}}}, "ground_state": {"method": "r²SCAN", "program": "dft", "energy_above_hull_meV_per_atom": 40, "magnetic_order": "none"}, "notes_on_the_results": {"notes": ["As cut, the slab has an electric field inside, from a polar cut or from charge that passes between its sides, and it wasn't relaxed. Another termination of this face needn't have one. Such a field tilts a slab's levels, and makes its energy depend on its thickness. So its figures are unreliable, and none is given as a value."], "on_the_method": {"known_error": "None applies, since it gives no value."}}, "run_times": {"this_property": ["The learned potential PET-OMat, first guess at the structure, which DFT may not use (4 atoms): 10 s on 4 vCPUs (Intel Xeon).", "The learned potential PET-OMat, screening and relaxations of candidate slabs, 5 runs (at most 128 atoms): from 26 s (1 face) to 2.0 min (12 faces) on 16 vCPUs (AMD EPYC), summing to 4.9 min.", "r²SCAN relaxation in a fixed cell (28 atoms, 9 k-points, cell with vacuum, 4 steps): 1.9 min on 4 vCPUs (Intel Xeon Platinum 8259CL).", "r²SCAN relaxation in a fixed cell (40 atoms, 9 k-points, cell with vacuum, 5 steps): 34 s on 16 vCPUs (AMD EPYC).", "r²SCAN single point, 10 runs: from 5 s (4 atoms, 117 k-points) to 94 s (28 atoms, 18 k-points, cell with vacuum) on 4 vCPUs, summing to 5.8 min.", "r²SCAN single point, 10 runs: from 15 s (40 atoms, 9 k-points, cell with vacuum) to 2.1 min (56 atoms, 56 k-points, cell with vacuum) on 16 vCPUs (AMD EPYC), summing to 9.6 min.", "r²SCAN single point with band energies (40 atoms, 9 k-points, bands at 20 k-points, cell with vacuum): 38 s on 16 vCPUs (AMD EPYC).", "r²SCAN single point with band energies, 2 runs (4 atoms, bands at 1 k-point): 5 s (108 k-points) and 6 s (196 k-points) on 4 vCPUs (AMD EPYC).", "HSE06 single point with band energies (4 atoms, 196 k-points, bands at 1 k-point): 9 s on 16 vCPUs (AMD EPYC).", "HSE06 single point (28 atoms, 4 k-points, cell with vacuum): 28 s on 16 vCPUs (AMD EPYC).", "Together these used 4.9 vCPU-hours.", "These runs were for 6 cuts of its faces together."]}}